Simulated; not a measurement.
{"series": "Ions by the loss of Me from MMe(AsH3), in the gas", "what_changes": "the central atom, M", "about": "These values are gathered from the members' own records, and the series may have further members that aren't given here. A pair of members is compared in the methods that have both. The methods disagree on it if two put it in opposite orders, each by more than any stated margin, and it's otherwise too close to tell if one is within that margin. Signs are counted likewise. A percentage is null where the mean size is within the margin. Agreement between methods doesn't show that they're right.", "quantities": [{"quantity": "the threshold at 0 K of dissociative attachment, with the electron on what is lost, in eV"}, {"quantity": "the threshold at 0 K of dissociative ionisation, in eV", "methods_and_checks": ["A threshold is the least energy that an electron has to bring for the parts at rest, with no barrier or resonance calculated, and a negative one means that the step gives out energy. Single points in PySCF, in a triple-zeta basis with diffuse functions (quadruple zeta for CCSD(T)), on ωB97X-D3(BJ) structures, with a shared spin–orbit shift and, unless the value is vertical, zero-point energy. A member may never have been made. Each ion has the lowest form that any start reached. Other isomers weren't searched for, and may lie lower. The check that follows covers only the members that are marked as within it. On 16 measured thresholds of dissociative ionisation (of halomethanes, three hydrides and three carbonyls), ωB97M-V is off by a mean of 0.25 eV (2.1%), which passes the limit of 3% that was set beforehand, as do its trends."], "members": [{"member": "e⁻ + BMe(AsH3) → B(AsH3)⁺ + CH3 + 2 e⁻", "note": "The methods disagree on the spin of BMe(AsH3): the triplet is lower in PBE0-D3(BJ) and r²SCAN-D4, by up to 0.18 eV. The relaxed BMe(AsH3) is taken as the singlet in every method.", "ωB97M-V": 10.51, "PBE0-D3(BJ)": 10.55, "r²SCAN-D4": 10.49, "B2GP-PLYP-D3(BJ)": 10.44, "CCSD(T)": 10.37}, {"member": "e⁻ + AlMe(AsH3) → Al(AsH3)⁺ + CH3 + 2 e⁻", "ωB97M-V": 8.22, "PBE0-D3(BJ)": 8.28, "r²SCAN-D4": 8.23, "B2GP-PLYP-D3(BJ)": 8.18, "CCSD(T)": 8.34}, {"member": "e⁻ + GaMe(AsH3) → Ga(AsH3)⁺ + CH3 + 2 e⁻", "ωB97M-V": 8.0, "PBE0-D3(BJ)": 7.93, "r²SCAN-D4": 7.93, "B2GP-PLYP-D3(BJ)": 7.91, "CCSD(T)": 8.02}, {"member": "e⁻ + InMe(AsH3) → In(AsH3)⁺ + CH3 + 2 e⁻", "ωB97M-V": 7.56, "PBE0-D3(BJ)": 7.45, "r²SCAN-D4": 7.42, "B2GP-PLYP-D3(BJ)": 7.4, "CCSD(T)": 7.52}], "agreement": {"margin": 0.05, "all methods": {"on_each_member's_sign": {"agree": 4, "disagree": 0}, "on_each_pair's_order": {"agree": 6, "disagree": 0}}, "PBE0-D3(BJ) against ωB97M-V": {"on_each_member's_sign": {"agree": 4, "disagree": 0}, "on_each_pair's_order": {"agree": 6, "disagree": 0}, "mean_difference": -0.02, "mean_absolute_difference_as_percent_of_the_mean_size": 0.8, "mean_absolute_difference_in_changes_between_members_as_percent_of_their_mean_size": 6.8}, "r²SCAN-D4 against ωB97M-V": {"on_each_member's_sign": {"agree": 4, "disagree": 0}, "on_each_pair's_order": {"agree": 6, "disagree": 0}, "mean_difference": -0.055, "mean_absolute_difference_as_percent_of_the_mean_size": 0.7, "mean_absolute_difference_in_changes_between_members_as_percent_of_their_mean_size": 5.5}, "B2GP-PLYP-D3(BJ) against ωB97M-V": {"on_each_member's_sign": {"agree": 4, "disagree": 0}, "on_each_pair's_order": {"agree": 6, "disagree": 0}, "mean_difference": -0.09, "mean_absolute_difference_as_percent_of_the_mean_size": 1.0, "mean_absolute_difference_in_changes_between_members_as_percent_of_their_mean_size": 4.2}, "CCSD(T) against ωB97M-V": {"on_each_member's_sign": {"agree": 4, "disagree": 0}, "on_each_pair's_order": {"agree": 6, "disagree": 0}, "mean_difference": -0.01, "mean_absolute_difference_as_percent_of_the_mean_size": 0.9, "mean_absolute_difference_in_changes_between_members_as_percent_of_their_mean_size": 9.3}}}, {"quantity": "the threshold at 0 K of dissociative attachment, with the electron on what remains, in eV"}]}